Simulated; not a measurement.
{"formula": "TlCuFeSe2", "space_group": "I-4m2", "property": "relaxed structure and formation energy", "method": {"name": "r²SCAN", "program": "our DFT code", "known_error": "On compounds other than oxides and halides in our tests, it missed measured formation enthalpies by 0.06 eV per atom and volumes by 1.6% on average. Its competing phases and elements may have used any of our builds. Put on one zero, their energies agreed within 0.13 meV per atom in nine of ten, but about one magnetic run in fifty ended in another state."}, "notes": ["A learned potential took the relaxation's first steps, and DFT finished it. No distortion of lower symmetry was looked for, except any that an order of spins or orbitals brings, so the crystal may be unstable against one.", "The values with spin–orbit coupling rest on a further run, with no atom moved and the spins started along c. All the others leave it out. In our tests on six compounds, our DFT code and VASP differed by 0.01 eV per atom on average in the coupling's effect on the formation energy.", "The hull is built from a list of measured and predicted phases of these elements, in the same method. Most of those were relaxed by a learned potential and then loosely by DFT, which in a few left the potential's cell as it was.", "In our tests the cohesive energies of 22 transition metals missed by 0.4 eV per atom on average, and a compound carries its elements' errors in proportion.", "Without spin–orbit coupling, which lowers free atoms of Tl, Pb, Bi and Po, the cohesive energy is too high.", "Our list of phases has no other structure of this formula, so none was compared.", "The relaxed crystal is itself among the listed phases, one from the Materials Project.", "Its gap is called direct or indirect in the zone of the magnetic cell, which is twice as large as the crystal's primitive cell and folds its bands.", "Its two gaps alone don't show whether spin–orbit coupling has inverted the bands.", "r²SCAN's large moments can open a gap in a chalcogenide or pnictide of Fe, Co or Ni that is really a metal, as FeSe is, though a real gap may also be over twice as wide.", "r²SCAN can choose the wrong magnetic order, or give one to a crystal that really has none."], "caution": "Some of these results are doubtful; see the notes after them.", "values": {"formation_energy_eV_per_atom": -0.347, "energy_above_hull_meV_per_atom": 45, "cohesive_energy_eV_per_atom": 3.49, "band_gap_eV": 0.22, "gap_is_direct": false, "least_direct_gap_eV": 0.46, "density_g_per_cm3": 7.2, "volume_Å3_per_atom": 22.21, "magnetic_order": "antiferromagnetic", "kind_of_order_is_decided_in_this_method": false, "net_moment_μB_per_formula_unit": 0.0, "formation_energy_with_spin_orbit_eV_per_atom": -0.317, "band_gap_with_spin_orbit_eV": 0.06, "dimensions_of_bonding": 3, "is_polar": false, "nearest_neighbours_Å": {"Cu–Se": 2.48, "Fe–Se": 2.48, "Tl–Se": 3.47}, "neighbours": {"Tl": "8 Se at 3.47 Å [TlSe₈ cube]", "Cu": "4 Se at 2.48 Å and 4 Fe at 2.81 Å [CuSe₄ tetrahedron]", "Fe": "4 Se at 2.48 Å and 4 Cu at 2.81 Å [FeSe₄ tetrahedron]", "Se": "2 Cu at 2.48 Å, 2 Fe at 2.48 Å and 4 Tl at 3.47 Å"}, "shortest_distances_of_other_pairs_Å": {"Tl–Tl": 3.97, "Cu–Cu": 3.97, "Fe–Fe": 3.97}, "lowest_mixture_of_other_formulas": [{"formula": "TlFeSe2", "space_group": "C2/m", "share_of_atoms": 0.8, "formation_energy_eV_per_atom": -0.49, "structure_is_from": "the Materials Project"}, {"formula": "Cu", "share_of_atoms": 0.2}], "energy_above_that_mixture_meV_per_atom": 45}, "structure": {"cell": {"a": 3.969, "c": 14.096}, "sites": [["Tl", "2a", 0, 0, 0], ["Cu", "2c", 0, 0.5, 0.25], ["Fe", "2d", 0, 0.5, 0.75], ["Se", "4e", 0, 0, 0.3552]], "relaxed_in": "r²SCAN", "before_relaxation": {"source": "a calculated one from the Materials Project", "space_group": "I-4m2", "cell": {"a": 3.905, "c": 13.829}, "sites": [["Tl", "2a", 0, 0, 0], ["Cu", "2c", 0, 0.5, 0.25], ["Fe", "2d", 0, 0.5, 0.75], ["Se", "4e", 0, 0, 0.3517]]}}, "notes_on_the_results": {"notes": ["Through its 8 Se, Tl shares faces with 4 Tl, edges with 4 Tl, 4 Cu and 4 Fe, and corners with 8 Cu and 8 Fe. Through its 4 Se, Cu shares edges with 4 Tl and 4 Fe, and corners with 8 Tl and 4 Cu (Cu–Se–Cu 106°). Through its 4 Se, Fe shares edges with 4 Tl and 4 Cu, and corners with 8 Tl and 4 Fe (Fe–Se–Fe 106°).", "The formation energy is relative to hcp Tl, fcc Cu, ferromagnetic bcc Fe and trigonal Se.", "The magnetic order is undecided, since the states that were compared may fill their orbitals differently.", "In its magnetic order, a distortion strains the crystal by up to 1.6%, which is averaged out in the structure that is given."]}, "run_times": {"relaxation_and_ground_state": ["The learned potential PET-OMat, first guess at the structure, which DFT may not use (5 atoms): 7 s on 4 vCPUs (AMD EPYC).", "Our DFT code, r²SCAN single point, 7 runs: from 13 s (5 atoms, 400 k-points, light settings) to 1.7 min (10 atoms, 200 k-points, spin-polarised, light settings) on 4 vCPUs (Intel Xeon), summing to 4.2 min.", "Our DFT code, r²SCAN single point (10 atoms, 288 k-points, spin-polarised, light settings): 32 s on 16 vCPUs (Intel Xeon).", "Our DFT code, r²SCAN relaxation (5 atoms, 243 k-points, spin-polarised, 5 steps): 42 s on 4 vCPUs (Intel Xeon).", "Our DFT code, r²SCAN relaxation, 4 runs (spin-polarised): from 16 s (5 atoms, 400 k-points, 5 steps) to 40 s (10 atoms, 200 k-points, 2 steps) on 16 vCPUs (Intel Xeon), summing to 1.9 min.", "Our DFT code, r²SCAN single point (10 atoms, 200 k-points, spin-polarised, light settings): 3.6 min on 4 vCPUs (Intel Xeon).", "Our DFT code, r²SCAN single point with band energies, 3 runs (10 atoms, 200 k-points, spin-polarised): from 7 s (bands at 7 k-points) to 43 s (bands at 116 k-points) on 16 vCPUs, summing to 74 s.", "Our DFT code, r²SCAN single point with band energies (10 atoms, 75 k-points, bands at 12 k-points, spin-polarised): 38 s on 4 vCPUs (Intel Xeon).", "Our DFT code, r²SCAN+SOC single point with band energies, 2 runs (10 atoms, 75 k-points): 12 s (bands at 12 k-points) and 42 s (with a search for the band edges over many further k-points) on 16 vCPUs.", "Together these used 1.8 vCPU-hours."]}}